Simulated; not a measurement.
{"material": "amorphous Nb₆₆Ti₂₁Ta₁₃ oxide", "nominal_atomic_percent": {"Nb": 19.44, "O": 70.54, "Ta": 3.83, "Ti": 6.19}, "how_its_cells_were_made": "The learned potential PET-MAD-S 1.6 cooled 6 melts of about 101 atoms (starting temperature 3300 to 3700 K) at 74 to 81 K/ps, with its pressure corrected to DFT's, to 45% of their starting temperature, and then to 300 K in a few ps. VASP, in r²SCAN+rVV10 without spin, then relaxed each glass's atoms and volume at 0 K. Springs kept the hot anions from pairing. So fast a quench leaves more disorder than a real glass has, and the composition may really crystallise or unmix.", "cell": "Number 2 of 6. One cell's values scatter about the glass's.", "atoms_in_the_cell": {"Nb": 20, "O": 72, "Ta": 4, "Ti": 6}, "structure": {"method": "A learned potential's quench, last relaxed in r²SCAN+rVV10 by our DFT code.", "cubic_cell_side_angstrom": 11.414, "positions_angstrom": {"Nb": [[2.47, 9.17, 9.79], [9.37, 6.65, 0.33], [3.61, 2.08, 4.88], [10.27, 8.59, 3.25], [3.17, 5.16, 5.18], [1.18, 6.57, 7.79], [7.32, 4.23, 0.16], [7.33, 0.94, 1.39], [5.54, 7.38, 10.8], [1.4, 2.59, 1.96], [3.81, 0.61, 0.21], [5.7, 2.12, 9.13], [6.96, 3.83, 6.32], [11.2, 4.42, 10.54], [3.46, 4.3, 11.35], [8.46, 5.82, 3.56], [0.65, 10.48, 0.67], [8.72, 9.62, 10.55], [2.79, 10.36, 6.56], [7.0, 8.86, 2.34]], "O": [[9.48, 7.88, 10.26], [0.17, 3.36, 0.6], [5.53, 1.31, 0.88], [5.73, 8.28, 1.01], [1.91, 4.48, 10.45], [2.64, 4.19, 1.63], [4.31, 9.17, 10.27], [2.37, 7.46, 9.0], [3.68, 10.23, 4.72], [2.66, 1.85, 3.29], [9.01, 10.48, 8.98], [9.98, 4.78, 4.07], [4.39, 10.17, 7.74], [4.58, 3.77, 5.09], [11.32, 6.16, 6.17], [2.91, 2.18, 0.4], [4.0, 6.6, 4.3], [5.26, 9.02, 3.43], [7.06, 3.05, 9.96], [7.45, 2.46, 5.04], [6.9, 9.37, 7.72], [11.3, 1.07, 7.66], [0.19, 9.52, 2.23], [9.24, 7.25, 4.67], [4.35, 3.13, 9.89], [5.7, 2.73, 7.37], [7.94, 2.74, 1.1], [11.02, 3.45, 6.42], [10.53, 3.09, 9.36], [0.24, 5.47, 8.85], [6.33, 5.52, 7.0], [10.02, 6.98, 2.24], [7.4, 10.94, 5.53], [0.08, 8.12, 7.71], [5.6, 7.36, 8.83], [6.69, 0.35, 8.48], [3.27, 0.91, 6.28], [8.42, 0.92, 2.94], [0.35, 3.14, 3.38], [8.43, 3.63, 7.29], [7.08, 6.3, 10.96], [8.73, 9.58, 3.3], [1.09, 10.72, 5.88], [10.32, 0.62, 4.83], [6.45, 10.79, 2.38], [10.48, 10.5, 11.26], [1.28, 8.82, 11.19], [7.31, 4.95, 4.65], [8.03, 11.3, 0.12], [1.87, 10.17, 8.35], [5.77, 7.98, 5.85], [5.57, 4.2, 0.58], [4.16, 6.15, 11.09], [11.22, 8.68, 4.84], [9.21, 4.89, 10.79], [11.15, 6.17, 0.08], [0.84, 0.82, 1.46], [8.6, 7.28, 7.26], [9.65, 9.79, 6.62], [2.89, 8.47, 6.19], [3.67, 10.95, 1.78], [5.04, 1.06, 4.1], [7.16, 7.3, 3.25], [2.71, 5.68, 6.88], [6.88, 9.21, 10.23], [8.38, 8.48, 0.96], [4.77, 0.42, 9.92], [2.09, 3.43, 5.32], [8.94, 1.05, 6.9], [2.28, 11.04, 10.9], [1.56, 5.59, 4.26], [8.19, 5.37, 1.66]], "Ta": [[8.41, 0.89, 4.81], [0.21, 4.36, 4.88], [10.2, 7.85, 6.32], [6.69, 7.36, 7.33]], "Ti": [[4.28, 8.3, 4.89], [7.99, 10.83, 7.39], [4.72, 10.86, 3.28], [10.87, 11.27, 6.39], [5.62, 10.21, 9.0], [10.15, 2.49, 7.68]]}}, "density": {"method": "The volume that VASP's r²SCAN+rVV10 gave after the learned potential's quench.", "known_error": "It was 4% from the measured density (root mean square) in 45 oxide glasses and dense films.", "g_per_cm3": 4.49}, "thermal_conductivity": {"method": "Calculated by the harmonic theory of Allen and Feldman, in r²SCAN+rVV10 without spin, by our plane-wave PAW DFT code. That relaxed the cell's atoms again at its volume, to 0.003 eV/Å, and found its force constants by perturbation theory, at 500 eV and Γ. They were interpolated to 4×4×4 wavevectors, with the long-ranged forces of the Born charges. A mode's diffusivity sums its couplings to the others by the heat flux, and we gave that sum's delta function a Gaussian's standard deviation of 1.1 meV, which is four spacings of the lower half of the modes. The modes have Bose–Einstein statistics, and the structure is frozen at every temperature. Anharmonicity, the long free paths of sound waves, any electrons' heat and a film's interfaces are left out.", "known_error": "It usually reads low, and it failed its check on films. For about 55 bulk oxide glasses at room temperature, it gave a median 0.8 of the measured value, and 0.65 to 1.1 for eight in ten. About a quarter of those were measured as diffusivities, which we multiplied by our own heat capacities. For 19 oxide and nitride films the median was 0.8 too, but that range was 0.5 to 1.6, and it predicted the changes between one laboratory's films no better than assuming none. In–Zn and In–Ga–Zn oxides read 0.45 to 0.75, and no oxide of Hf or Zr could be checked. Other temperatures are nearly unchecked, and the cold values can be much lower still, as Si₃N₄'s was at 100 K.", "at_300_k_w_per_m_k": 0.741, "along_x_y_and_z_at_300_k_w_per_m_k": [0.692, 0.816, 0.714], "by_temperature_w_per_m_k": {"100 K": 0.386, "150 K": 0.523, "200 K": 0.619, "250 K": 0.689, "300 K": 0.741, "400 K": 0.809, "500 K": 0.848, "600 K": 0.873}}, "dielectric_response": {"method": "Perturbation theory in r²SCAN+rVV10 by our DFT code, on a shifted 2×2×2 mesh, with the ions' part from the harmonic modes at Γ. One soft mode can dominate that part in a cell.", "known_error": "These weren't themselves checked against measurements. In 356 oxide cells both constants were a median 2% above those of a method in VASP, whose static constant erred by about 25% against measured oxides. That one was 1.6 to 1.8 times too high for five of nine films with much La or Zr, and only 0.4 to 0.6 of the four highest measured constants, those of Nb₂O₅, SrTa₂O₆, LaLuO₃ and a bismuth borate.", "electronic_dielectric_constant": 4.53, "static_dielectric_constant": 24.3, "mean_born_charges_e": {"Nb": 6.45, "O": -2.58, "Ta": 6.44, "Ti": 5.2}}, "run_times": ["r²SCAN+rVV10 relaxation, perturbation theory with a field and Allen–Feldman sums in our DFT code (102 atoms): 741 s on 16 vCPUs (AMD EPYC)."]}